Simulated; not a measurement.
{"title": "CH₃Cl breaking its C–Cl bond, on bare GaAs(110)", "sort": "an etchant's dissociation", "process": "chemical etching, by neutral molecules or atoms in a vacuum, with no ions, light or solvent", "equation": "the surface + CH₃Cl(g) → CH₃ (on 1 As) + Cl (on 1 Ga)", "notation": "A star marks an atom that is bound to the rest of the solid, a dot a dangling bond, and (g) one molecule or atom in the gas.", "surface": "bare GaAs(110).", "molecules": ["CH₃Cl, chloromethane"], "series": [{"series": "A molecule breaks one of its bonds on a bare surface (the surface: bare GaAs(110))", "what_changes": "the etchant", "here": "CH₃Cl"}, {"series": "A molecule breaks one of its bonds on a bare surface (the etchant: CH₃Cl)", "what_changes": "the surface and its site", "here": "bare GaAs(110)"}], "method": {"slab": "The slab was cut from the bulk crystal, with 5 atomic layers and a bare, relaxed back. The lowest 2 are held. For this record DFT relaxed all but the 24 held atoms of the slab's 60 (Ga₃₀As₃₀), in a periodic cell of 11.98 by 11.30 Å at 90° (1.35 nm²) that is 25 Å high. The cell's sides and the held atoms' places were set beforehand, with our DFT code, another plane-wave PAW code.", "dft": "Plane-wave PAW DFT in VASP 6.6.1, with a cutoff of 500 eV, a 2×2 mesh of k-points shifted from Γ by 0.5 and 0.5 of a step, Gaussian smearing of 0.01 eV and a dipole correction. Each gas is one molecule in a box, at the same cutoff. The PAW datasets are VASP's As_GW, As_d, C_GW_new, Cl_h, Ga_d and H_GW, whose projectors are applied in real space on slabs. Of an element's two, the one with the d shell as valence is for its atoms in the bonds that the search named, those that leave, those bound to N, O or F before the step, and a gas's. Structures were converged on r²SCAN+rVV10's own forces, to 0.045 eV/Å unless a doubt says otherwise, by our optimiser, in which a learned potential only chooses the next point. Each energy is then a single point from a fresh start, with its total moment held at a whole number. Where a closed shell on a slab had orbitals that polarise easily, or a narrow gap, a start with opposed moments was tried too, and a triplet if that won, if the gap was narrow or, in r²SCAN+rVV10, if one atom had filled and empty levels close together. A molecule with a small gap was tried at other total moments. Other methods began from r²SCAN+rVV10's moments, and on a slab kept an open shell's total. The lowest state is given, and that search can miss a lower one. The values in HSE06-D3(BJ), rev-vdW-DF2 and RPBE are such single points on r²SCAN+rVV10's structures, and not those methods' own minima or saddles. RPBE has no dispersion term, so can put a state that dispersion binds, as it does a large adsorbed molecule, far too high. Short launches in RPBE start each run, seed its spins, and print the charges of r²SCAN+rVV10's orbitals, which they then hold still. Their energies and forces, of which VASP can warn, aren't used. HSE06's exact exchange is on VASP's coarser grid (PRECFOCK = Fast), which by an estimate puts about 1% of such cases off by 0.02 to 0.05 eV, or over 10% of a small value.", "search": "Paths were searched with the potential PET-MAD (PET-MAD-S 1.6, learned from r²SCAN without spin), with D3(BJ) added. From 4 choices of reacting atoms it relaxed 107 poses with the bonds half made, tried to climb from 16 of them to saddles, and drove the bonds from 10 other starts, and found 25 paths, repeats included. The choices were of these sorts: with only Cl drawn to Ga; with Cl drawn to Ga and C to As; with Cl drawn to Ga and C to Ga. 5 of the lowest paths were then tried in DFT. The record gives one that runs downhill from the gas if there is one, and otherwise the lowest, preferring those without side reactions. Each saddle has a negative curvature in DFT, and was followed down on both sides. A lower path, or another reaction altogether, may exist. Any barrier between the gas and the path's start wasn't searched for in DFT. Beside those counts, a second search from 39 new starts, with another learned potential, offered DFT two further paths. The path that is given came from it. The lowest product was sought from poses of the whole gas, and then by 198 relaxations in another learned potential, with the fragments set down at random sites or as in like cases' products. DFT relaxed 3 of the forms that those searches gave. The times that are listed leave out those searches' runs on the potentials.", "zero_point_terms": "They are harmonic, from the vibrations of 13 atoms at and around the reacting bonds, with all the others held. DFT's are from central differences of 0.03 Å, which soften the turning of an X–H, so that a free H₂'s or HF's reads up to about 200i cm⁻¹. "}, "known_errors": ["This sort of step hasn't been checked against measurements. Where 17 saddles from the same search were set against experiments, mostly for small molecules on silicon and metals, r²SCAN+rVV10's energy from the gas was off by 0.38 eV on average (70% of their mean size), and too low in 16. These checks, and any counts of repeated searches, are from calculations in our DFT code, another code. The quickest 26 of 28 steps that were searched afresh in both codes had the same sort of outcome, though in one a search found only a part of the path. Their r²SCAN+rVV10 barriers and other energies differed by a mean 0.018 eV (under 2%), and by at most 0.05 eV but for two reaction energies (0.13 and 0.28 eV), whose searches probably found different products. The other 2 weren't compared.", "In a random 44 steps with a whole barrier, a harder search from another seed moved that by a mean 0.04 eV (3%), and lowered no highest saddle by over 0.05 eV, but in two it found only a barrier 0.3 or 0.5 eV (5 or 48%) higher. Of eight with a partial or stray path, it lowered one by 1.05 eV (75% of those barriers' mean). Of 11 with no barrier, it gave a saddle in one. ", "Energies are electronic ones, extrapolated to no smearing, with no zero-point, thermal or entropy terms and no spin–orbit coupling. They hold for this slab and coverage, and the slab's size wasn't varied for this case.", "The usual search tries only some starts, at nearby pairs of sites, so for a dissociation it can miss a much easier route, such as an attack from another side or by a farther atom."], "reacting_bonds": {"mechanism_searched": "One C–Cl bond parts. The halves were drawn towards open atoms of the surface, but are free to end anywhere, or to part further.", "site_and_mechanism": "with Cl drawn to Ga and C to As", "bonds_to_break": ["Cl65–C61"], "pairs_that_the_search_drew_together": ["Ga49–Cl65", "As56–C61"]}, "outcome": "One saddle was found on the path. The lowest product found with no other bond of the gas parted is another form of CH₃ (on 1 As) + Cl (on 1 Ga).", "values": [{"quantity": "barrier", "definition": "The energy of the saddle less that of the path's start.", "eV": {"r²SCAN+rVV10": 0.6, "HSE06-D3(BJ)": 0.73, "rev-vdW-DF2": 0.61, "RPBE": 0.83}, "agreement": "The slab's 3 methods with dispersion span 0.13 eV, or 22% of r²SCAN+rVV10's value.", "zero_point_term_to_add_eV": {"r²SCAN+rVV10": -0.02}}, {"quantity": "saddle's energy from the gas", "definition": "The energy of the saddle less that of the reactants apart. It's negative where the saddle lies below the gas's level.", "eV": {"r²SCAN+rVV10": 0.08, "HSE06-D3(BJ)": 0.16, "rev-vdW-DF2": 0.17, "RPBE": 0.92}, "agreement": "The slab's 3 methods with dispersion agree on the sign, and span 0.09 eV. RPBE, without dispersion, has the same sign as r²SCAN+rVV10.", "zero_point_term_to_add_eV": {"r²SCAN+rVV10": 0.0}}, {"quantity": "reverse barrier", "definition": "The energy of the saddle less that of the path's end.", "eV": {"r²SCAN+rVV10": 1.59, "HSE06-D3(BJ)": 1.73, "rev-vdW-DF2": 1.5, "RPBE": 1.62}, "agreement": "The slab's 3 methods with dispersion span 0.23 eV, or 14% of r²SCAN+rVV10's value.", "zero_point_term_to_add_eV": {"r²SCAN+rVV10": -0.01}}, {"quantity": "largest rise", "definition": "Each method's own largest rise from one state to a later one, between the reactants and the products, among the states that it calculated. In r²SCAN+rVV10 it's from the path's start to the saddle.", "eV": {"r²SCAN+rVV10": 0.6, "HSE06-D3(BJ)": 0.73, "rev-vdW-DF2": 0.61, "RPBE": 0.92}, "agreement": "The slab's 3 methods with dispersion span 0.13 eV, or 22% of r²SCAN+rVV10's value.", "zero_point_term_to_add_eV": {"r²SCAN+rVV10": -0.02}}, {"quantity": "adsorption energy", "definition": "The energy of the path's start less that of the reactants apart. It's negative where the gas binds, before it reacts. Only places near the reacting sites were searched.", "eV": {"r²SCAN+rVV10": -0.52, "HSE06-D3(BJ)": -0.57, "rev-vdW-DF2": -0.44, "RPBE": 0.09}, "agreement": "The slab's 3 methods with dispersion agree on the sign, and span 0.13 eV, or 25% of r²SCAN+rVV10's value. RPBE, without dispersion, has the opposite sign to r²SCAN+rVV10.", "zero_point_term_to_add_eV": {"r²SCAN+rVV10": 0.02}}, {"quantity": "reaction energy", "definition": "The energy of the path's end less that of the reactants apart. It's negative where the step releases energy. The product is the minimum in which this path ends, and may not be the lowest.", "eV": {"r²SCAN+rVV10": -1.51, "HSE06-D3(BJ)": -1.57, "rev-vdW-DF2": -1.33, "RPBE": -0.7}, "agreement": "The slab's 3 methods with dispersion agree on the sign, and span 0.24 eV, or 16% of r²SCAN+rVV10's value. RPBE, without dispersion, has the same sign as r²SCAN+rVV10.", "zero_point_term_to_add_eV": {"r²SCAN+rVV10": 0.0}}, {"quantity": "reaction energy to the lowest product found", "definition": "The energy of the same bond's splitting, to the lowest product of a separate search over sites and conformers, which a learned potential proposed and DFT relaxed. No path to that product was calculated. This case's series take this value. In it C61 is bonded to H64, H62, H63 and As55; Cl65 is bonded to Ga49.", "eV": {"r²SCAN+rVV10": -1.84, "HSE06-D3(BJ)": -1.91, "rev-vdW-DF2": -1.63, "RPBE": -1.02}, "agreement": "The slab's 3 methods with dispersion agree on the sign, and span 0.28 eV, or 15% of r²SCAN+rVV10's value. RPBE, without dispersion, has the same sign as r²SCAN+rVV10."}], "rate_constants": {"about": "log₁₀ of rates in s⁻¹ over one saddle at one site, by harmonic transition-state theory. Each takes its method's energies, and r²SCAN+rVV10's quantum vibrations of the atoms that the zero-point terms cover, with those under 50 cm⁻¹ raised to that. The spread is that of the methods with dispersion. It isn't the whole error, since tunnelling, other paths, anharmonic motion and the other atoms' entropy are left out. None is given where a barrier is too low for the theory, or from a molecule that the method binds by under 3kT. They haven't been checked against measurements, and aren't rates of growth or etching.", "tables": [{"of": "From the gas over the saddle. It's for a free site and an ideal gas at 1 Torr, and holds while adsorbed molecules mostly desorb again. None is given where they would mostly fill the site.", "rates": [{"celsius": 25, "log10_per_second": {"r²SCAN+rVV10": 0.0, "HSE06-D3(BJ)": -1.3, "rev-vdW-DF2": -1.5, "RPBE": -14.3}, "spread_in_decades": 1.5}, {"celsius": 250, "log10_per_second": {"r²SCAN+rVV10": 0.8, "HSE06-D3(BJ)": 0.1, "rev-vdW-DF2": 0.0, "RPBE": -7.3}, "spread_in_decades": 0.8}, {"celsius": 600, "log10_per_second": {"r²SCAN+rVV10": 1.5, "HSE06-D3(BJ)": 1.1, "rev-vdW-DF2": 1.0, "RPBE": -3.4}, "spread_in_decades": 0.5}]}, {"of": "From the path's start over the saddle. The molecule can desorb instead, so this doesn't rank gases by how readily they react.", "rates": [{"celsius": 25, "log10_per_second": {"r²SCAN+rVV10": 1.6, "HSE06-D3(BJ)": -0.5, "rev-vdW-DF2": 1.5, "RPBE": null}, "spread_in_decades": 2.1}, {"celsius": 250, "log10_per_second": {"r²SCAN+rVV10": 5.8, "HSE06-D3(BJ)": 4.6, "rev-vdW-DF2": 5.7, "RPBE": null}, "spread_in_decades": 1.2}, {"celsius": 600, "log10_per_second": {"r²SCAN+rVV10": 8.1, "HSE06-D3(BJ)": 7.3, "rev-vdW-DF2": 8.0, "RPBE": null}, "spread_in_decades": 0.8}]}, {"of": "Backwards from the path's end over the saddle.", "rates": [{"celsius": 25, "log10_per_second": {"r²SCAN+rVV10": -14.9, "HSE06-D3(BJ)": -17.1, "rev-vdW-DF2": -13.3, "RPBE": -15.4}, "spread_in_decades": 3.8}, {"celsius": 250, "log10_per_second": {"r²SCAN+rVV10": -3.3, "HSE06-D3(BJ)": -4.5, "rev-vdW-DF2": -2.3, "RPBE": -3.5}, "spread_in_decades": 2.2}, {"celsius": 600, "log10_per_second": {"r²SCAN+rVV10": 2.9, "HSE06-D3(BJ)": 2.2, "rev-vdW-DF2": 3.5, "RPBE": 2.8}, "spread_in_decades": 1.3}]}]}, "states": {"about": "All of these are r²SCAN+rVV10's, unless a key names another method. An atom's number is its place in the cell, and a bonded neighbour is any atom within about 1.3 times the sum of the covalent radii, which at a saddle can be a mere contact. Energies count from the surface before the step, with any arriving gas far away. An imaginary wavenumber is from DFT's curvature along a direction that the optimiser's model gave, so its size is roughly a lower limit. Stiff vibrations are the harmonic ones above 1300 cm⁻¹, of the atoms around the reacting bonds alone. A slab's gap and edges are those of the whole thin slab at its k-points, surface states and underside included, so they aren't the material's own. Those points omit Γ, so they can overstate even the slab's gap, and serve only to compare states. Where a molecule has no bound empty level, its LUMO is a state of its box. The dipole is the whole cell's, and is positive where its positive end is on top. Bader's charges are from VASP's smooth valence density, in basins that critic2 found, and in tests lay up to 0.23 e from those of our DFT code (about 6% of Si's, and 10% of H's). ", "in_order": [{"state": "the surface before the step", "is": "a minimum", "bonded_neighbours_Å": {"Ga49": "As43 2.42, As59 2.42, As55 2.42", "As56": "Ga52 2.42, Ga50 2.42, Ga39 2.47"}, "bader_charges_e": {"Ga49": 0.65, "As56": -0.6}, "gap_eV": {"r²SCAN+rVV10": 1.69, "HSE06-D3(BJ)": 2.03}, "band_edges_from_the_vacuum_eV": {"r²SCAN+rVV10": {"highest_filled": -5.54, "lowest_empty": -3.86}, "HSE06-D3(BJ)": {"highest_filled": -5.7, "lowest_empty": -3.67}}, "dipole_e_Å": 0.0}, {"state": "the arriving gas", "is": "a molecule of CH₃Cl", "lengths_Å": {"Cl65–C61": 1.78}, "stiff_vibrations_per_cm": [1367, 1470, 1471, 3061, 3165, 3166], "bonded_neighbours_Å": {"C61": "H62 1.09, H63 1.09, H64 1.09, Cl65 1.78", "Cl65": "C61 1.78"}, "bader_charges_e": {"C61": 0.17, "Cl65": -0.28}, "homo_lumo_gap_eV": {"r²SCAN+rVV10": 7.01, "HSE06-D3(BJ)": 7.53}}, {"state": "the path's start", "is": "a minimum", "energy_eV": -0.52, "lengths_Å": {"Cl65–C61": 1.79, "Ga49–Cl65": 2.67, "As56–C61": 3.92}, "stiff_vibrations_per_cm": [1355, 1449, 1453, 3051, 3159, 3184], "bonded_neighbours_Å": {"Ga49": "As43 2.43, As59 2.44, As55 2.44, Cl65 2.67", "As56": "Ga52 2.42, Ga50 2.42, Ga39 2.48", "C61": "H63 1.09, H64 1.09, H62 1.09, Cl65 1.79", "Cl65": "C61 1.79, Ga49 2.67"}, "bader_charges_e": {"Ga49": 0.72, "As56": -0.63, "C61": 0.09, "Cl65": -0.29, "sum over the atoms from the gas": 0.03}, "gap_eV": {"r²SCAN+rVV10": 1.69, "HSE06-D3(BJ)": 2.04}, "dipole_e_Å": 0.39}, {"state": "the saddle", "is": "a saddle", "energy_eV": 0.08, "lengths_Å": {"Cl65–C61": 2.17, "Ga49–Cl65": 2.4, "As56–C61": 2.58}, "imaginary_wavenumber_per_cm": 419, "stiff_vibrations_per_cm": [1351, 1383, 3097, 3295, 3307], "bonded_neighbours_Å": {"Ga49": "Cl65 2.40, As59 2.43, As55 2.45, As43 2.50", "As56": "Ga52 2.42, Ga50 2.42, Ga39 2.50", "C61": "H64 1.08, H62 1.08, H63 1.08, Cl65 2.17", "Cl65": "C61 2.17, Ga49 2.40"}, "bader_charges_e": {"Ga49": 0.81, "As56": -0.6, "C61": -0.1, "Cl65": -0.45, "sum over the atoms from the gas": -0.18}, "gap_eV": {"r²SCAN+rVV10": 1.68, "HSE06-D3(BJ)": 2.03}, "dipole_e_Å": 0.06}, {"state": "the path's end", "is": "a minimum", "energy_eV": -1.51, "lengths_Å": {"Cl65–C61": 3.44, "Ga49–Cl65": 2.22, "As56–C61": 1.96}, "stiff_vibrations_per_cm": [1432, 1436, 3035, 3133, 3158], "bonded_neighbours_Å": {"Ga49": "Cl65 2.22, As59 2.45, As55 2.47, As43 2.49", "As56": "C61 1.96, Ga52 2.44, Ga50 2.46, Ga39 2.50", "C61": "H64 1.09, H63 1.09, H62 1.09, As56 1.96", "Cl65": "Ga49 2.22"}, "bader_charges_e": {"Ga49": 0.9, "As56": -0.24, "C61": -0.35, "Cl65": -0.64, "sum over the atoms from the gas": -0.78}, "gap_eV": {"r²SCAN+rVV10": 1.65, "HSE06-D3(BJ)": 2.01}, "dipole_e_Å": -0.11}]}, "structures": {"about": "Positions in Å of the reacting groups and the atoms that hold them, with the vacuum along +z. The minima and saddles are r²SCAN+rVV10's. The slab is periodic in its plane, so two bonded atoms may be printed a cell apart.", "the path's start": "Ga39 5.98 -2.85 12.31; As43 3.99 -1.42 12.24; Ga49 3.99 0.32 13.94; Ga50 3.98 -5.25 13.80; Ga52 7.99 -5.25 13.80; As55 6.00 1.60 14.47; As56 5.99 -4.07 14.46; As59 1.99 1.61 14.48; C61 5.41 -1.16 17.01; H62 6.11 -0.56 16.42; H63 5.21 -0.69 17.97; H64 5.77 -2.18 17.11; Cl65 3.86 -1.22 16.12", "the saddle": "Ga39 5.96 -2.85 12.29; As43 3.99 -1.37 12.35; Ga49 3.94 0.38 14.14; Ga50 3.94 -5.35 13.75; Ga52 8.11 -5.34 13.77; As55 6.00 1.66 14.48; As56 6.02 -4.26 14.35; As59 1.93 1.71 14.46; C61 5.05 -2.30 15.71; H62 5.82 -1.70 15.26; H63 5.24 -2.74 16.68; H64 4.22 -2.67 15.13; Cl65 3.85 -0.61 16.33", "the path's end": "Ga39 5.95 -2.77 12.21; As43 3.97 -1.35 12.31; Ga49 3.93 0.24 14.23; Ga50 3.82 -5.37 13.81; Ga52 8.20 -5.40 13.74; As55 5.96 1.62 14.51; As56 6.03 -4.36 14.15; As59 1.97 1.69 14.45; C61 6.24 -3.31 15.79; H62 6.93 -2.49 15.60; H63 6.64 -3.96 16.57; H64 5.27 -2.90 16.08; Cl65 3.70 -1.01 16.06"}, "run_times": ["search for the step's paths with the learned potential PET-MAD and D3(BJ) (65 atoms): 736 s on 16 vCPUs (AMD EPYC).", "starts for a second search with the learned potential PET-MAD and D3(BJ) (65 atoms): 122 s on 8 vCPUs (AMD EPYC).", "searches for saddles and their ends with a learned potential, and not DFT (65 atoms): 74 s on one shared H100.", "single points on a second search's paths with the learned potential PET-MAD and D3(BJ) (65 atoms): 39 s on 4 vCPUs (AMD EPYC).", "r²SCAN+rVV10 relaxation in VASP, with the learned potential PET-MAD choosing the steps, 7 runs (60 to 65 atoms): 482 to 7,495 s each on 32 vCPUs (AMD EPYC, Intel Xeon).", "r²SCAN+rVV10 single point in VASP, after a rough start in RPBE, 9 runs (60 to 65 atoms): 302 to 1,826 s each on 32 vCPUs (AMD EPYC, Intel Xeon).", "r²SCAN+rVV10 relaxation of a molecule in VASP, with the learned potential PET-MAD choosing the steps (5 atoms): 103 s on 8 vCPUs (AMD EPYC).", "r²SCAN+rVV10 single point of a molecule in VASP, after a rough start in RPBE (5 atoms): 135 s on 8 vCPUs (AMD EPYC).", "r²SCAN+rVV10 search for saddles and their ends in VASP, with the learned potential PET-MAD choosing the steps (65 atoms): 10,186 s on 32 vCPUs (AMD EPYC).", "rev-vdW-DF2 single point in VASP, after a rough start in RPBE, 5 runs (60 to 65 atoms): 630 to 926 s each on 32 vCPUs (AMD EPYC, Intel Xeon).", "RPBE single point in VASP, after a rough start in RPBE, 5 runs (60 to 65 atoms): 190 to 553 s each on 32 vCPUs (AMD EPYC, Intel Xeon).", "HSE06-D3(BJ) single point in VASP, after a rough start in RPBE, 5 runs (60 to 65 atoms): 1,871 to 3,135 s each on 32 vCPUs (AMD EPYC, Intel Xeon).", "rev-vdW-DF2 single point of a molecule in VASP, after a rough start in RPBE (5 atoms): 41 s on 8 vCPUs (AMD EPYC).", "RPBE single point of a molecule in VASP, after a rough start in RPBE (5 atoms): 19 s on 8 vCPUs (AMD EPYC).", "HSE06-D3(BJ) single point of a molecule in VASP, after a rough start in RPBE (5 atoms): 31 s on 8 vCPUs (AMD EPYC).", "r²SCAN+rVV10 force constants by finite differences in VASP, 4 runs (60 to 65 atoms): 8,796 to 18,830 s each on 32 vCPUs (AMD EPYC).", "r²SCAN+rVV10 force constants by finite differences in VASP (5 atoms): 600 s on 8 vCPUs (AMD EPYC)."]}